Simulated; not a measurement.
{"molecule": "MgH(OH)", "what": "The cross section and rate for the ionisation of hydrido(hydroxo)magnesium by electrons, with its polarisability, in the gas", "formula": "H2MgO", "ligands": {"OH": "hydroxo"}, "about": "Each species is calculated as one molecule in vacuum, in its lowest form found. Molecules are chosen to fill series, and some have never been made.", "series": ["The ions of MH(OH), in the gas", "The ions of Mg(OH)X, in the gas", "The ions of MgHX, in the gas", "The ions of MgH₂₋ₙ(OH)ₙ, in the gas"], "method": {"structure": "The lowest form found of the neutral, a singlet, from starts that the learned potential OrbMol-v2 proposed. It was relaxed in ωB97X-D3(BJ), in PySCF.", "cross_section": "The binary-encounter-Bethe (BEB) model of Kim and Rudd (Phys. Rev. A 50, 3954), a formula with no fitted constant, on the binding and kinetic energies of Hartree–Fock orbitals from PySCF 2.15.1. Those are in def2-TZVP. The level with the largest share (51%) of the orbital that ωB97X-D3(BJ)'s ion lacks is moved to ωB97M-V's vertical ionisation energy, as is any that lies above that, and the others keep Hartree–Fock's energies, which are often too deep. The rates depend strongly on those levels, so they're rougher than the peak. It's the total over all the ions that a collision gives, but leaves out excitation followed by autoionisation. Orbitals of like energies are listed together. Atoms beyond Ne have that basis uncontracted, and SBKJC core potentials, after Huo and Kim (Chem. Phys. Lett. 319, 576). Ionisation from those cores is left out.", "on_G₀W₀'s_levels": "The same sum, on ωB97X-D3(BJ)'s orbitals in that basis, with their binding energies from PySCF's G₀W₀ (density-fitted, by analytic continuation), and with no level moved. Each estimates a band of the photoelectron spectrum, without spin–orbit coupling, though beyond about 20 eV a real band often breaks up into satellites. Levels that DFT puts deeper than 40 eV only keep DFT's energies, and are marked so. A level's make-up is Löwdin's, in the free atoms' orbitals.", "dipole_and_polarisability": "ωB97M-V without its VV10 term, in PySCF, with all electrons in x2c-TZVPPall and diffuse functions. The polarisability is the electronic part alone, from the dipole in small static fields."}, "checks_against_measurements": ["On 13 measured peak cross sections of main-group molecules (etchants, CO2 and halides of Si, Ga, Ge and Sn), BEB on Hartree–Fock's levels is off by a mean of 1.54 Å² (20.6%), and it misses the limits that were set beforehand (20% in values, 50% in their differences, and 85% of those with the right sign). Its mean signed error is -9.8%, and its largest is 3.71 Å². Its differences between related molecules are 38% off, and 10 of the 11 that are clearly not zero have the right sign. On those 13, BEB on G₀W₀'s levels is off by 22.7%, and misses the limits too. On 7 more (alcohols, oxides of nitrogen and C2H2), which are too few to judge, the two are off by 12.5% and 20.6%, or 16.1% and 19.5% with a rough value for SiMe4.", "The rates, and the cross sections away from the peak, aren't checked.", "On 240 measured photoelectron bands up to 20 eV, of 50 small closed-shell molecules with no metal (matched in order), G₀W₀ is off by a mean of 0.24 eV (1.6%) and at most 1.0 eV, which passes the limit of 3% that was set beforehand. On 58 measured first bands of closed shells, many with heavy atoms, G₀W₀ is off by a mean of 0.15 eV (1.3%) and at most 0.5 eV, which passes the limit of 3% that was set beforehand. Radicals' aren't checked.", "On 16 measured polarisabilities (of hydrides, halides, three metallocenes and OsO4), ωB97M-V is off by a mean of 0.31 Å³ (3.6%), which passes the limit of 6% that was set beforehand, as do its trends. It had no case like this one, so this counts as unchecked."], "vertical_ionisation_energy_eV": {"ωB97M-V": 10.68, "PBE0-D3(BJ)": 10.25, "r²SCAN-D4": 10.0, "B2GP-PLYP-D3(BJ)": 10.56, "CCSD(T)": 10.85}, "Hartree–Fock_orbitals_[binding_eV,kinetic_eV,electrons]": [[10.9, 9.9, 2, "moved to the ionisation energy"], [12.1, 55.4, 4], [17.2, 50.1, 2], [33.7, 72.7, 2], [557.5, 794.4, 2]], "BEB_cross_section_Å²": {"12 eV": 0.252, "15 eV": 1.14, "20 eV": 2.38, "30 eV": 3.87, "50 eV": 4.87, "70 eV": 5.0, "100 eV": 4.77, "200 eV": 3.72, "500 eV": 2.17, "1000 eV": 1.31}, "its_peak": {"eV": 66, "Å²": 5.01}, "BEB_rate_coefficient_for_Maxwellian_electrons_m³_per_s": {"kT = 2 eV": {"value": 1.6e-16, "with_the_methods'_highest_and_lowest_ionisation_energies": [1.5e-16, 2.3e-16]}, "kT = 3 eV": {"value": 1.3e-15, "with_the_methods'_highest_and_lowest_ionisation_energies": [1.3e-15, 1.7e-15]}, "kT = 5 eV": {"value": 8.4e-15, "with_the_methods'_highest_and_lowest_ionisation_energies": [8.1e-15, 9.9e-15]}, "kT = 10 eV": {"value": 4e-14, "with_the_methods'_highest_and_lowest_ionisation_energies": [3.9e-14, 4.4e-14]}}, "on_G₀W₀'s_levels": {"G₀W₀_levels_[binding_eV,kinetic_eV,electrons,make-up]": [[10.7, 10.6, 2, "76% H 1s"], [11.0, 55.9, 4, "98% O 2p"], [16.2, 51.2, 2, "76% O 2p"], [29.3, 73.4, 2, "78% O 2s"], [521.1, 793.9, 2, "100% O 1s", "DFT's"]], "BEB_cross_section_Å²": {"12 eV": 0.393, "15 eV": 1.37, "20 eV": 2.74, "30 eV": 4.3, "50 eV": 5.37, "70 eV": 5.49, "100 eV": 5.22, "200 eV": 4.06, "500 eV": 2.36, "1000 eV": 1.43}, "its_peak": {"eV": 65, "Å²": 5.5}, "BEB_rate_coefficient_for_Maxwellian_electrons_m³_per_s": {"kT = 2 eV": 2e-16, "kT = 3 eV": 1.6e-15, "kT = 5 eV": 9.8e-15, "kT = 10 eV": 4.5e-14}, "agreement": "Its first level, at 10.70 eV, is within 1% of ωB97M-V's vertical ionisation energy. Its peak is 10% above that on Hartree–Fock's levels, and its rate at kT = 3 eV is 21% above theirs."}, "in_ωB97M-V": {"dipole_moment_D": 0.53, "mean_polarisability_Å³": 4.8}, "atoms_in_ωB97X-D3(BJ)_Å": "Mg 0.000 0.000 0.000; H -0.507 0.448 -1.548; O 0.527 -0.468 1.619; H 0.822 -0.716 2.485", "run_times": ["ωB97X-D3(BJ) relaxations of a neutral species, with its vibrations, and its single points in four functionals and with spin–orbit coupling, and its ions at that structure, its Hartree–Fock orbitals and its dipole in small fields, in PySCF (4 atoms): 73 s on 4 vCPUs (Intel Xeon).", "ωB97X-D3(BJ) single points of a neutral and its cation, with the neutral's Hartree–Fock orbitals and G0W0 levels, in PySCF (4 atoms): 24 s on 4 vCPUs (Intel Xeon)."]}